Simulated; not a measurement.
{"title": "Mn dissolved in Pd₂Si", "series": ["Guests in Pd₂Si, between the sites", "Guests in Pd₂Si, on the Pd site", "Guests in Pd₂Si, on the Si site", "Mn in silicides, between the sites", "Mn in silicides, on a metal's site", "Mn in silicides, on a non-metal's site"], "method": "Plane-wave PAW DFT in our DFT code, in a neutral periodic cell of the ideal crystal, of fixed size, at 0 K, with no zero-point energy or spin–orbit coupling. The learned potential PET-OMat-S 1.0 proposed starting structures, and gives none of the values. r²SCAN relaxed them with quicker settings: a 2×2×2 k-mesh, a smearing of 0.2 eV, coarser grids, larger cores for a host's late metals, and plane waves that fade out around 390 eV. r²SCAN's energies are single points at those structures, on a 6×6×5 mesh (interpolated from a coarser one) with that cutoff at 510 eV and a search for lower electronic and magnetic states, and are extrapolated from a smearing of 0.1 eV to none. PBEsol, RPBE and optB86b-vdW gave single points on the coarse mesh, with spin only where r²SCAN has moments and with those structures stretched to each one's own lattice, and take r²SCAN's correction for the mesh.", "definitions": "A solution energy is that of putting one guest atom in the crystal, and is positive where that costs energy. The guest comes from face-centred cubic Mn (not the measured α phase), begun antiferromagnetic, whose atoms' moments, in μB, are 3.7 in r²SCAN, 0.8 in PBEsol, 2.1 in RPBE and 1.3 in optB86b-vdW. A removed host atom goes to a reservoir at either of two limits. Each is where the host meets that pure element (face-centred cubic Pd; diamond-cubic Si) or, if that comes first, where the other element's vacancies cost nothing. Each method has its own limits, which are named as in r²SCAN. These are outer bounds, which ignore antisites, the host's other compounds and any that the guest would form. A relaxation volume is by how much the defect would swell the crystal at a fixed shape (which the bulk modulus also assumes), from the cell's pressure. The strain energy is roughly what that swelling would take off the solution energy, and hasn't been taken off. A route's highest saddle includes the making of any vacancy, and so is its activation energy in equilibrium, along its easiest direction. Routes and sites that aren't listed aren't compared, and may be lower.", "known_errors": "These solution energies haven't been checked against measurements. Interstitials' barriers in compounds haven't been checked against measurements. In compounds, activation energies were on average 51% off the measured ones, and 9 of 10 were too high. That misses our mark for the values. In tests, a final mesh 1.6 times as dense moved 9 solution energies by 0.03 eV on average (0.9% of their size, and 0.06 eV at most). Cells of twice the size moved 15 solution energies by 0.05 eV on average (1.4% of their size, and 0.19 eV at most). VASP in our DFT code's place moved 9 solution energies by 0.01 eV on average (0.3% of their size, and 0.03 eV at most).", "host": {"name": "Pd₂Si", "structure": "Fe₂P type", "space_group": "P-62m (189)", "r²SCAN lattice constants, Å": [6.468, 6.468, 3.505], "r²SCAN bulk modulus, GPa": 194, "supercell": "108 sites, at least 11.2 Å from their images", "formation energy, eV per atom": {"r²SCAN": -0.69, "PBEsol": -0.76, "RPBE": -0.66, "optB86b-vdW": -0.67}, "r²SCAN mean Bader charges, e": {"Pd": -0.38, "Si": 0.77}, "r²SCAN chemical potentials, in eV from the pure elements'": {"Pd-rich": {"Pd": 0.0, "Si": -2.08}, "Si-rich": {"Pd": -1.04, "Si": 0.0}}}, "sites": {"on the Pd site": {"solution energy, eV": {"against pure Pd": {"r²SCAN": 0.43, "PBEsol": 1.15, "RPBE": 0.71, "optB86b-vdW": 1.0}, "Pd-rich": {"r²SCAN": 0.43, "PBEsol": 1.15, "RPBE": 0.71, "optB86b-vdW": 1.0}, "Si-rich": {"r²SCAN": -0.6, "PBEsol": 0.0, "RPBE": -0.29, "optB86b-vdW": -0.01}}, "agreement": "r²SCAN, PBEsol, RPBE and optB86b-vdW put its value against pure Pd from 0.43 to 1.15 eV, a spread of 167% of r²SCAN's value.", "in r²SCAN": {"guest's nearest atoms' distances, Å": {"Si": [2.71, 2.77, 2.77, 2.77, 2.77], "Pd": [2.75, 2.75, 2.83, 2.83, 2.83, 2.83, 3.31, 3.31, 3.36, 3.39, 3.51, 3.51]}, "guest's Bader charge, e": 0.95, "guest's Bader volume, Å³": 11.3, "guest's moment, μB": 4.05, "relaxation volume, Å³": 1.6, "those distances in the perfect crystal, Å": {"Si": [2.55, 2.65, 2.65, 2.65, 2.65], "Pd": [2.82, 2.82, 2.85, 2.85, 2.85, 2.85]}, "guest's distance from the site, Å": 0.07, "largest move of a host atom, Å": 0.15, "strain energy of the fixed cell, eV": 0.0, "atoms around the guest (x y z from it, Å)": "Si -2.71 0.01 0.00; Pd 2.10 0.00 -1.77; Pd 2.10 0.00 1.77; Si 0.64 -1.92 1.89; Si 0.64 -1.92 -1.89; Si 0.64 1.93 1.88; Si 0.64 1.93 -1.89; Pd -1.73 1.46 1.70; Pd -1.74 -1.45 -1.70; Pd -1.73 1.46 -1.70; Pd -1.74 -1.45 1.70; Pd 2.49 2.18 0.00; Pd 2.50 -2.18 0.00; Pd -0.53 -3.32 0.00; Pd -0.55 3.34 0.00", "each Wyckoff site's energy over the lowest, with the quicker settings, eV": [["3f", 0.61], ["3g", 0.0]]}}, "on the Si site": {"solution energy, eV": {"against pure Si": {"r²SCAN": 0.85, "PBEsol": 2.09, "RPBE": 1.19, "optB86b-vdW": 1.63}, "Pd-rich": {"r²SCAN": -1.22, "PBEsol": -0.21, "RPBE": -0.79, "optB86b-vdW": -0.4}, "Si-rich": {"r²SCAN": 0.85, "PBEsol": 2.09, "RPBE": 1.19, "optB86b-vdW": 1.63}}, "agreement": "r²SCAN, PBEsol, RPBE and optB86b-vdW put its value against pure Si from 0.85 to 2.09 eV, a spread of 146% of r²SCAN's value.", "in r²SCAN": {"guest's nearest atoms' distances, Å": {"Pd": [2.54, 2.54, 2.55, 2.77, 2.77, 2.77, 2.77, 2.77, 2.77], "Si": [3.26, 3.27]}, "guest's Bader charge, e": 0.9, "guest's Bader volume, Å³": 11.3, "guest's moment, μB": 4.27, "relaxation volume, Å³": 5.2, "those distances in the perfect crystal, Å": {"Pd": [2.41, 2.41, 2.41, 2.65, 2.65, 2.65, 2.65, 2.65, 2.65]}, "guest's distance from the site, Å": 0.0, "largest move of a host atom, Å": 0.24, "strain energy of the fixed cell, eV": 0.01, "atoms around the guest (x y z from it, Å)": "Pd -2.51 -0.42 0.00; Pd 1.61 -1.97 0.00; Pd 0.90 2.38 0.00; Pd -0.72 -2.02 1.75; Pd -1.39 1.63 1.75; Pd -1.39 1.63 -1.76; Pd 2.11 0.39 1.75; Pd -0.72 -2.02 -1.76; Pd 2.11 0.39 -1.76; Si 0.00 0.00 3.26; Si 0.00 0.00 -3.27", "each Wyckoff site's energy over the lowest, with the quicker settings, eV": [["2c", 0.0], ["1b", 1.06]]}}, "added, as an interstitial": {"solution energy, eV": {"r²SCAN": 0.19, "PBEsol": 1.08, "RPBE": 0.48, "optB86b-vdW": 0.87}, "agreement": "r²SCAN, PBEsol, RPBE and optB86b-vdW put it from 0.19 to 1.08 eV, a spread of 468% of r²SCAN's value.", "in r²SCAN": {"form": "The guest lies off the sites, 1.75 Å from the nearest. Empty or shared sites: Si (1.8 Å from the guest), Si (1.8 Å from the guest). An atom of Si (2.6 Å from the guest) lies off the sites, 2.38 Å from an atom of Pd. An atom of Si (2.6 Å from the guest) lies off the sites, 2.38 Å from an atom of Pd.", "guest's nearest atoms' distances, Å": {"Pd": [2.5, 2.51, 2.51, 2.88, 2.88, 2.88, 2.88, 2.88, 2.88], "Si": [2.61, 2.61]}, "guest's Bader charge, e": 0.83, "guest's Bader volume, Å³": 11.0, "guest's moment, μB": 4.07, "relaxation volume, Å³": 17.5, "atoms around the guest (x y z from it, Å)": "Pd 2.43 -0.61 0.00; Pd -0.68 2.41 0.00; Pd -1.75 -1.79 0.00; Si 0.00 0.00 -2.61; Si 0.00 0.00 2.61; Pd 0.77 -2.14 -1.76; Pd 0.77 -2.14 1.76; Pd -2.24 0.41 -1.75; Pd -2.24 0.41 1.76; Pd 1.47 1.74 -1.76; Pd 1.47 1.74 1.76", "strain energy of the fixed cell, eV": 0.12}}}, "compared": {"Pd-rich": {"lowest of these sites": {"r²SCAN": "Si site", "PBEsol": "Si site", "RPBE": "Si site", "optB86b-vdW": "Si site"}, "each route's highest saddle over the guest on its lowest site, eV": {"as an interstitial": {"r²SCAN": 4.4, "PBEsol": 4.51, "RPBE": 4.02, "optB86b-vdW": 4.25}, "by Pd vacancies": {"r²SCAN": 4.33, "PBEsol": 4.37, "RPBE": 3.91, "optB86b-vdW": 4.18}}, "lowest of these routes": {"r²SCAN": "by Pd vacancies", "PBEsol": "by Pd vacancies", "RPBE": "by Pd vacancies", "optB86b-vdW": "by Pd vacancies"}}, "Si-rich": {"lowest of these sites": {"r²SCAN": "Pd site", "PBEsol": "Pd site", "RPBE": "Pd site", "optB86b-vdW": "Pd site"}, "each route's highest saddle over the guest on its lowest site, eV": {"as an interstitial": {"r²SCAN": 3.78, "PBEsol": 4.3, "RPBE": 3.51, "optB86b-vdW": 3.86}, "by Pd vacancies": {"r²SCAN": 1.64, "PBEsol": 1.86, "RPBE": 1.42, "optB86b-vdW": 1.77}}, "lowest of these routes": {"r²SCAN": "by Pd vacancies", "PBEsol": "by Pd vacancies", "RPBE": "by Pd vacancies", "optB86b-vdW": "by Pd vacancies"}}}, "run_times": ["r²SCAN relaxation of the perfect supercell, in our DFT code (108 atoms): 83 s on 16 vCPUs (AMD EPYC).", "r²SCAN single points at the full cutoff, on the fine mesh with a search for lower electronic states, and on the coarse mesh, in our DFT code, 6 runs (108 to 109 atoms): 27 to 33 s each on one H100.", "single points in PBEsol, RPBE, optB86b-vdW, in our DFT code, 4 runs (108 to 109 atoms): 16 to 63 s each on one H100.", "relaxations of a reference crystal or molecule in each functional, in our DFT code, 8 runs (1 to 9 atoms): 6 to 66 s each on 8 vCPUs (AMD EPYC, AMD EPYC 9755, Intel Xeon).", "a search for single sites' forms with the learned potential PET-OMat-S 1.0, which only proposes structures, 2 runs (108 atoms): 132 to 143 s each on 4 vCPUs (AMD EPYC).", "r²SCAN relaxations of one site, in our DFT code, 2 runs (108 atoms): 598 to 707 s each on 8 vCPUs (AMD EPYC 9755).", "a search for forms and paths with the learned potential PET-OMat-S 1.0, which only proposes structures, 2 runs (109 atoms): 973 to 1,427 s each on 8 vCPUs (AMD EPYC, Intel Xeon).", "a stretch of the search for the lowest path, which is many r²SCAN relaxations and elastic bands, in our DFT code (109 atoms): 1,279 s on one H100."]}